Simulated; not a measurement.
{"material": "P6₄22 TaSi₂(10-11) on Pnma NiGe(101)", "family": "joints between two conductors", "design": {"substrate": "NiGe", "film": "TaSi2", "fit": 1}, "method": "One abrupt interface between two stoichiometric slabs in vacuum, at 0 K, with the film strained to the substrate. Indices are on the axes of each space group's standard setting. Each crystal was relaxed beforehand in r²SCAN+rVV10 in VASP. The learned potential PET-MAD ranked its faces and endings, and with D3 chose the arrangement, and but for magnetic metals and some other magnets set the film's thinning and inner displacements and each slab's far face, which DFT holds as they are. r²SCAN+rVV10 in our DFT code (PAW, 480 eV, dipole correction) relaxed up to 6 Å on each side of the interface, and the same atoms of each slab alone, for up to three pairs of endings. The values are those of the pair with the highest work of separation less the cost of its two cuts, which is the potential's less what the bare slabs gain in DFT.", "check_against_measurements": {"summary": "The works were compared with published values for 30 pairs. The 6 pairs of solid elements, whose values rest on estimated surface energies, were 0.27 J/m² off (root mean square), but the 24 of a metal on a carbide, nitride or boride, mostly measured as liquid drops and then raised by 28% (the median by which the solid metals' calculated surface energies exceed their liquids' measured surface tensions), were 1.3 J/m² too high on average, and their differences hardly beat predicting none (1.15 against 1.26 J/m²). The work functions of 41 faces, nearly all of elements, were 0.31 eV off, and 0.11 eV too low on average. Works between other compounds, and the distance, are unchecked. About a fifth of the library was added after this comparison: most of its magnets, ordered alloys and semimetals, every crystal of over 24 atoms, and those with Pr, Nd or a noble gas.", "properties": {"work of separation": {"bar": "missed, with an error in a change of 1.18 J/m², against a bar of 0.45 and 1.44 for predicting no change", "least_change_taken_as_resolved": "1.45 J/m²"}, "contact potential": {"bar": "missed, with an error in a change of 0.41 eV, against a bar of 0.30 and 0.82 for predicting no change", "least_change_taken_as_resolved": "0.45 eV"}}}, "warnings": ["Nothing tests how far the two crystals would react in time, or whether this interface could be grown. Other faces, endings or oxygen contents can give very different values."], "substrate": {"formula": "NiGe", "space_group": "Pnma", "lattice_lengths_A": [5.315, 3.426, 5.777], "face": "(101)", "cells_in_the_ending": 1, "outer_planes_before_relaxing": "Ni₂Ge, Ge at 0.8 Å, Ge at 1.6 Å, Ni₂Ge at 2.4 Å", "on_the_relaxed_bare_face": "each element's outermost atom lies at a depth of 0.0 Å for Ge and 0.1 Å for Ni", "bare_work_function_eV": 4.74}, "film": {"formula": "TaSi2", "space_group": "P6_422", "lattice_lengths_A": [4.767, 4.767, 6.553], "face": "(10-11)", "cells_in_the_ending": 1, "outer_planes_before_relaxing": "Si, TaSi at 0.5 Å, Ta at 1.1 Å, TaSi at 1.7 Å", "on_the_relaxed_bare_face": "each element's outermost atom lies at a depth of 0.0 Å for Si and 0.6 Å for Ta", "note": "The lattice lengths are the unstrained crystal's, and the bare levels the strained film's.", "bare_work_function_eV": 4.62}, "fit": "3 cells of TaSi₂(10-11) on 4 of NiGe(101), with [01-1-1] along [1-2-1], in 107.6 Å² and 204 atoms; the film is strained by +1.4% and −4.2% in the plane and +0.5% along its normal", "values": {"work_of_separation_J_per_m2": 3.13, "shortest_distance_across_A": 2.12, "contact_potential_eV": -0.12}, "standard_errors": {}, "definitions": {"work_of_separation_J_per_m2": "The energy to part the interface into two relaxed slabs, with the film still strained.", "shortest_distance_across_A": "The shortest distance between an atom of the substrate and one of the film.", "contact_potential_eV": "The film's work function less the substrate's, on the bare faces that join."}, "search": ["the learned potential PET-MAD, with D3's dispersion, relaxed 96 placings of 6 pairs of endings, and has a work of separation of 3.48 J/m² for this one", "NiGe ends, before relaxing and in one cell of its face, in Ni₂Ge, Ge at 0.8 Å, Ge at 1.6 Å, Ni₂Ge at 2.4 Å", "TaSi₂ ends, before relaxing and in one cell of its face, in Si, TaSi at 0.5 Å, Ta at 1.1 Å, TaSi at 1.7 Å", "TaSi₂ is chiral, and the search may have laid it in either hand"], "other_endings": ["in the same DFT with NiGe ending in Ge, Ni₂Ge at 0.8 Å, Ni₂Ge at 2.3 Å, which ranks 0.21 J/m² behind: contact potential −0.38 eV and work of separation 2.80 J/m², with a bare work function of 5.01 eV for NiGe and Si–Ni nearest across (its joined cell's furthest atom, of Ni, moved 1.19 Å)", "in the same DFT with TaSi₂ ending in Si, Si at 0.7 Å, TaSi at 1.2 Å, Ta at 1.8 Å (the cut goes through a plane of Si₂, and leaves it partly filled, with Si), which ranks 0.23 J/m² behind: contact potential −0.04 eV and work of separation 2.77 J/m², with a bare work function of 4.69 eV for TaSi₂ and Si–Ni nearest across (its joined cell's furthest atom, of Si, moved 0.99 Å; less sure, for a rearranged bare slab)"], "bonding": "shortest distance across 2.12 Å (Si–Ni, the film's atom first); contacts within 1.17 times their covalent radii and 0.7 Å of both atoms' shortest: Si–Ni 9.3 per nm² at 2.12–2.69 Å, Si–Ge 4.6 per nm² at 2.49–2.70 Å, Ta–Ni 9.3 per nm² at 2.67–3.07 Å, Ta–Ge 7.4 per nm² at 2.69–3.08 Å", "structure": {"cell_A": [[6.851, 7.85, 0.0], [-6.851, 7.85, 0.0], [0.0, 0.0, 38.4]], "symbols": "Ni Ni Ge Ge Ge Ge Ni Ni Ni Ni Ge Ge Ge Ge Ni Ni Ni Ni Ge Ge Ge Ge Ni Ni Ni Ni Ge Ge Ge Ge Ni Ni Ni Ni Ge Ge Ge Ge Ni Ni Ni Ni Ge Ge Ge Ge Ni Ni Ni Ni Ge Ge Ge Ge Ni Ni Ni Ni Ge Ge Ge Ge Ni Ni Ni Ni Ge Ge Ge Ge Ni Ni Ni Ni Ge Ge Ge Ge Ni Ni Ni Ni Ge Ge Ge Ge Ni Ni Ni Ni Ge Ge Ge Ge Ni Ni Si Si Si Si Ta Ta Ta Si Si Si Si Si Si Ta Ta Ta Si Si Si Si Si Si Ta Ta Ta Si Si Si Si Si Si Ta Ta Ta Si Si Si Si Si Si Ta Ta Ta Si Si Si Si Si Si Ta Ta Ta Si Si Si Si Si Si Ta Ta Ta Si Si Si Si Si Si Ta Ta Ta Si Si Si Si Si Si Ta Ta Ta Si Si Si Si Si Si Ta Ta Ta Si Si Si Si Si Si Ta Ta Ta Si Si Si Si Si Si Ta Ta Ta Si Si", "substrate_atoms": 96, "positions_from_the_learned_potential_A": [[-0.86, 11.6, 6.96], [4.28, 7.66, 7.01], [-0.86, 9.29, 6.83], [-0.86, 13.9, 7.46], [-2.57, 11.84, 8.45], [-2.57, 8.65, 9.09], [-0.85, 10.27, 9.24], [4.28, 6.31, 9.26], [-0.86, 8.04, 10.71], [-2.57, 11.92, 10.77], [-0.86, 13.57, 10.82], [-0.86, 10.37, 11.54], [-2.55, 8.31, 12.31], [4.26, 5.12, 13.05], [-0.83, 14.59, 13.07], [-2.57, 10.66, 13.15], [-0.83, 12.45, 14.68], [-2.54, 8.4, 14.6], [-0.92, 10.15, 14.82], [-0.7, 14.81, 15.39], [4.27, 4.99, 16.24], [-2.74, 9.23, 16.79], [-1.3, 11.11, 17.18], [4.37, 7.24, 16.96], [2.57, 3.75, 6.96], [0.85, 7.66, 7.01], [-4.28, 9.29, 6.83], [2.57, 6.05, 7.46], [0.86, 3.99, 8.45], [-5.99, 8.65, 9.09], [-4.28, 10.27, 9.24], [0.85, 6.31, 9.26], [-4.28, 8.04, 10.71], [0.86, 4.07, 10.77], [2.57, 5.72, 10.82], [-4.28, 10.37, 11.54], [-5.99, 8.29, 12.34], [0.84, 5.11, 13.01], [2.55, 6.76, 13.11], [0.86, 2.79, 13.16], [2.48, 4.64, 14.7], [-5.89, 8.43, 14.65], [-4.27, 10.15, 14.77], [2.48, 7.0, 15.46], [1.0, 4.91, 16.63], [1.11, 1.63, 17.03], [2.77, 3.36, 17.08], [0.68, 7.21, 17.07], [2.57, 11.6, 6.96], [-6.0, 7.66, 7.01], [2.57, 9.29, 6.83], [-4.28, 6.05, 7.46], [0.86, 11.84, 8.45], [0.86, 8.65, 9.09], [2.57, 10.27, 9.24], [0.85, 14.16, 9.26], [2.57, 8.04, 10.71], [0.86, 11.92, 10.77], [-4.28, 5.72, 10.82], [2.57, 10.37, 11.54], [0.84, 8.29, 12.4], [0.87, 12.92, 13.01], [-4.24, 6.73, 12.95], [0.86, 10.62, 13.19], [2.59, 12.29, 14.59], [0.7, 8.44, 14.74], [2.54, 9.99, 14.87], [-4.24, 6.75, 15.16], [0.84, 12.6, 16.33], [0.53, 9.54, 17.02], [2.53, 11.1, 17.03], [-5.51, 7.19, 16.96], [-0.86, 3.75, 6.96], [-2.57, 7.66, 7.01], [-0.86, 1.44, 6.83], [-0.86, 6.05, 7.46], [-2.57, 3.99, 8.45], [4.28, 8.65, 9.09], [-0.85, 2.42, 9.24], [-2.57, 6.31, 9.26], [5.99, 8.04, 10.71], [-2.57, 4.07, 10.77], [-0.86, 5.72, 10.82], [-0.86, 2.52, 11.54], [4.28, 8.27, 12.38], [-2.54, 5.04, 13.03], [-0.89, 6.75, 13.11], [4.26, 10.59, 13.18], [-0.81, 4.53, 14.61], [4.31, 8.42, 14.7], [-0.82, 2.18, 14.76], [-0.99, 6.77, 15.46], [-2.51, 4.62, 16.45], [4.33, 9.6, 17.15], [-0.62, 3.25, 16.82], [-2.94, 6.86, 17.02], [1.63, 10.76, 31.57], [1.55, 13.22, 31.57], [2.71, 7.84, 30.98], [-2.95, 4.89, 30.5], [-0.68, 10.12, 30.41], [0.42, 7.09, 29.88], [1.57, 11.96, 29.19], [1.61, 9.34, 29.27], [2.7, 6.41, 28.78], [-0.76, 8.64, 28.15], [3.82, 11.22, 28.07], [-4.11, 5.62, 27.48], [1.63, 10.51, 26.96], [1.58, 7.89, 26.92], [0.45, 12.74, 26.36], [-0.7, 9.73, 25.79], [-0.65, 7.11, 25.74], [2.73, 12.03, 25.25], [1.54, 6.42, 24.65], [1.54, 8.99, 24.57], [0.45, 11.22, 23.97], [-0.67, 8.29, 23.49], [1.6, 13.54, 23.45], [2.74, 10.53, 22.89], [1.57, 7.51, 22.3], [-2.93, 4.91, 22.25], [0.46, 9.83, 21.81], [1.55, 12.1, 21.2], [-0.76, 6.73, 21.1], [2.74, 9.03, 20.51], [-2.94, 6.06, 19.92], [-3.01, 3.5, 19.97], [0.49, 8.3, 19.54], [1.59, 13.21, 18.83], [1.55, 10.59, 19.0], [2.64, 7.45, 18.39], [-0.66, 2.91, 31.57], [-0.73, 5.37, 31.57], [-6.43, 7.84, 30.98], [1.62, 4.89, 30.5], [3.89, 10.12, 30.41], [4.98, 7.09, 29.88], [-0.71, 4.11, 29.19], [-0.67, 1.49, 29.27], [0.41, 14.26, 28.78], [3.81, 8.64, 28.15], [1.53, 3.37, 28.07], [0.46, 5.62, 27.48], [-0.65, 2.66, 26.96], [6.15, 7.89, 26.92], [-1.83, 4.89, 26.36], [3.87, 9.73, 25.79], [3.92, 7.11, 25.74], [0.45, 4.18, 25.25], [-0.74, 14.27, 24.65], [-0.74, 1.14, 24.57], [-1.83, 3.37, 23.97], [3.91, 8.29, 23.5], [-0.69, 5.67, 23.45], [0.45, 2.66, 22.85], [6.16, 7.55, 22.29], [1.62, 4.89, 22.25], [5.0, 9.85, 21.78], [-0.73, 4.2, 21.15], [3.81, 6.74, 21.15], [0.46, 1.13, 20.41], [1.64, 5.99, 19.96], [1.61, 3.45, 19.93], [4.93, 8.3, 19.53], [-0.67, 5.28, 18.82], [-0.75, 2.65, 18.94], [-0.47, 14.86, 18.05], [-2.94, 10.76, 31.57], [3.83, 5.37, 31.57], [-1.86, 7.84, 30.98], [-0.66, 12.74, 30.5], [1.6, 2.27, 30.41], [-4.15, 7.09, 29.88], [-2.99, 11.96, 29.19], [-2.95, 9.34, 29.27], [-1.87, 6.41, 28.78], [-5.33, 8.64, 28.15], [-0.75, 11.22, 28.07], [-1.83, 13.47, 27.48], [-2.94, 10.51, 26.96], [-2.98, 7.89, 26.92], [2.73, 4.89, 26.36], [1.59, 1.88, 25.79], [-5.22, 7.11, 25.74], [-1.83, 12.03, 25.25], [-3.02, 6.42, 24.65], [-3.03, 8.99, 24.57], [2.73, 3.37, 23.97], [-5.21, 8.3, 23.48], [3.87, 5.66, 23.47], [-1.83, 10.53, 22.88], [-2.99, 7.52, 22.28], [-0.64, 12.76, 22.34], [-4.13, 9.81, 21.74], [-3.04, 12.06, 21.21], [-5.28, 6.82, 21.05], [-1.82, 9.01, 20.51], [-0.62, 13.89, 20.14], [-0.71, 11.33, 20.07], [-4.13, 8.3, 19.23], [4.01, 5.27, 18.9], [-2.89, 10.56, 18.94], [-1.6, 7.63, 18.51]], "relaxed_positions_A": [[-0.86, 11.6, 6.96], [4.28, 7.66, 7.01], [-0.86, 9.29, 6.83], [-0.86, 13.9, 7.46], [-2.57, 11.84, 8.45], [-2.57, 8.65, 9.09], [-0.85, 10.27, 9.24], [4.28, 6.31, 9.26], [-0.86, 8.04, 10.71], [-2.57, 11.92, 10.77], [-0.86, 13.57, 10.82], [-0.86, 10.37, 11.54], [-2.55, 8.33, 12.29], [4.27, 5.15, 13.05], [-0.83, 14.61, 13.09], [-2.58, 10.69, 13.17], [-0.83, 12.43, 14.67], [-2.53, 8.38, 14.58], [-0.91, 10.13, 14.82], [-0.7, 14.78, 15.42], [4.27, 4.98, 16.24], [-2.71, 9.26, 16.78], [-1.26, 11.11, 17.19], [4.39, 7.22, 17.01], [2.57, 3.75, 6.96], [0.85, 7.66, 7.01], [-4.28, 9.29, 6.83], [2.57, 6.05, 7.46], [0.86, 3.99, 8.45], [-5.99, 8.65, 9.09], [-4.28, 10.27, 9.24], [0.85, 6.31, 9.26], [-4.28, 8.04, 10.71], [0.86, 4.07, 10.77], [2.57, 5.72, 10.82], [-4.28, 10.37, 11.54], [-5.99, 8.3, 12.33], [0.83, 5.12, 13.01], [2.53, 6.77, 13.14], [0.85, 2.8, 13.17], [2.51, 4.61, 14.66], [-5.91, 8.41, 14.63], [-4.27, 10.12, 14.77], [2.49, 6.97, 15.5], [0.94, 4.9, 16.51], [1.12, 1.6, 17.01], [2.73, 3.34, 17.06], [0.65, 7.17, 17.1], [2.57, 11.6, 6.96], [-6.0, 7.66, 7.01], [2.57, 9.29, 6.83], [-4.28, 6.05, 7.46], [0.86, 11.84, 8.45], [0.86, 8.65, 9.09], [2.57, 10.27, 9.24], [0.85, 14.16, 9.26], [2.57, 8.04, 10.71], [0.86, 11.92, 10.77], [-4.28, 5.72, 10.82], [2.57, 10.37, 11.54], [0.84, 8.3, 12.38], [0.87, 12.94, 13.0], [-4.22, 6.74, 12.95], [0.87, 10.63, 13.21], [2.56, 12.25, 14.59], [0.69, 8.4, 14.73], [2.53, 9.96, 14.91], [-4.26, 6.72, 15.15], [0.84, 12.58, 16.35], [0.58, 9.5, 17.01], [2.53, 11.07, 17.07], [-5.48, 7.17, 16.99], [-0.86, 3.75, 6.96], [-2.57, 7.66, 7.01], [-0.86, 1.44, 6.83], [-0.86, 6.05, 7.46], [-2.57, 3.99, 8.45], [4.28, 8.65, 9.09], [-0.85, 2.42, 9.24], [-2.57, 6.31, 9.26], [5.99, 8.04, 10.71], [-2.57, 4.07, 10.77], [-0.86, 5.72, 10.82], [-0.86, 2.52, 11.54], [4.27, 8.27, 12.38], [-2.54, 5.04, 13.03], [-0.89, 6.74, 13.11], [4.26, 10.59, 13.21], [-0.81, 4.48, 14.64], [4.31, 8.4, 14.71], [-0.82, 2.16, 14.79], [-0.99, 6.75, 15.45], [-2.52, 4.63, 16.52], [4.34, 9.57, 17.14], [-0.61, 3.22, 16.88], [-2.9, 6.94, 16.93], [1.63, 10.77, 31.69], [1.55, 13.23, 31.7], [2.7, 7.85, 31.1], [-2.95, 4.9, 30.62], [-0.68, 10.13, 30.53], [0.41, 7.1, 30.0], [1.57, 11.97, 29.31], [1.61, 9.35, 29.39], [2.69, 6.42, 28.9], [-0.76, 8.65, 28.27], [3.81, 11.22, 28.19], [-4.11, 5.63, 27.6], [1.63, 10.51, 27.08], [1.58, 7.89, 27.04], [0.45, 12.74, 26.49], [-0.7, 9.74, 25.91], [-0.65, 7.12, 25.87], [2.73, 12.04, 25.37], [1.54, 6.43, 24.78], [1.54, 8.99, 24.69], [0.45, 11.23, 24.09], [-0.66, 8.29, 23.59], [1.6, 13.53, 23.54], [2.74, 10.54, 23.0], [1.58, 7.51, 22.38], [-2.94, 4.91, 22.31], [0.45, 9.82, 21.88], [1.54, 12.08, 21.26], [-0.74, 6.71, 21.17], [2.73, 9.02, 20.56], [-2.93, 6.01, 19.96], [-3.02, 3.45, 20.05], [0.49, 8.27, 19.59], [1.57, 13.15, 18.88], [1.54, 10.57, 19.04], [2.63, 7.42, 18.4], [-0.66, 2.92, 31.69], [-0.74, 5.38, 31.7], [-6.43, 7.85, 31.1], [1.62, 4.9, 30.62], [3.88, 10.13, 30.53], [4.98, 7.1, 30.0], [-0.71, 4.12, 29.31], [-0.67, 1.5, 29.39], [0.41, 14.27, 28.9], [3.81, 8.65, 28.27], [1.53, 3.37, 28.19], [0.46, 5.63, 27.6], [-0.66, 2.66, 27.08], [6.15, 7.89, 27.04], [-1.84, 4.89, 26.49], [3.87, 9.74, 25.91], [3.91, 7.12, 25.87], [0.45, 4.18, 25.37], [-0.74, 14.28, 24.78], [-0.74, 1.14, 24.69], [-1.84, 3.38, 24.09], [3.9, 8.29, 23.59], [-0.69, 5.67, 23.55], [0.45, 2.65, 22.96], [6.16, 7.53, 22.37], [1.62, 4.88, 22.32], [5.0, 9.82, 21.86], [-0.75, 4.18, 21.24], [3.8, 6.7, 21.22], [0.46, 1.11, 20.47], [1.65, 5.96, 20.01], [1.59, 3.42, 20.0], [4.92, 8.26, 19.6], [-0.62, 5.22, 18.87], [-0.78, 2.63, 18.99], [-0.43, 14.86, 18.1], [-2.94, 10.77, 31.69], [3.83, 5.38, 31.7], [-1.86, 7.85, 31.1], [-0.67, 12.75, 30.62], [1.6, 2.28, 30.53], [-4.15, 7.1, 30.0], [-3.0, 11.97, 29.31], [-2.96, 9.35, 29.39], [-1.87, 6.42, 28.9], [-5.33, 8.65, 28.27], [-0.75, 11.22, 28.19], [-1.83, 13.48, 27.6], [-2.94, 10.51, 27.08], [-2.99, 7.89, 27.04], [2.73, 4.89, 26.49], [1.59, 1.89, 25.91], [-5.22, 7.12, 25.87], [-1.84, 12.04, 25.37], [-3.03, 6.43, 24.78], [-3.03, 8.99, 24.69], [2.73, 3.38, 24.09], [-5.21, 8.29, 23.57], [3.86, 5.66, 23.57], [-1.84, 10.52, 22.98], [-2.98, 7.52, 22.36], [-0.66, 12.75, 22.4], [-4.13, 9.81, 21.82], [-3.05, 12.03, 21.27], [-5.28, 6.8, 21.13], [-1.85, 8.98, 20.5], [-0.62, 13.85, 20.18], [-0.73, 11.28, 20.12], [-4.15, 8.21, 19.25], [4.03, 5.24, 18.93], [-2.92, 10.54, 18.94], [-1.6, 7.56, 18.52]], "largest_force_eV_per_A": 0.039}, "run_times": ["structure search with the learned potential PET-MAD and D3 (204 atoms): 635 s on 16 vCPUs (Intel Xeon).", "r²SCAN+rVV10 relaxation of a slab in our DFT code, 7 runs (96 to 204 atoms): 81 to 1,102 s each on 16 vCPUs (AMD EPYC, Intel Xeon).", "r²SCAN+rVV10 single point of a slab in our DFT code, 3 runs (204 atoms): 263 to 662 s each on 60 vCPUs (AMD EPYC, Intel Xeon).", "r²SCAN+rVV10 single point of a slab in our DFT code, 4 runs (96 to 108 atoms): 105 to 337 s each on 16 vCPUs (AMD EPYC, Intel Xeon)."]}